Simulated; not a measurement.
{"formula": "TlVO(SO4)2", "space_group": "P2_12_12_1", "property": "point defect", "of": {"defect": "Cl on O's site", "site": ["O", "4a", 0.2079, 0.2327, 0.6151]}, "method": {"name": "HSE06 supercell at one k-point, with the atoms held where r²SCAN left them after a search in PBEsol, and corrected for its size", "program": "VASP 6.6.1, with our DFT code for the band gap and the permittivities, and pydefect 0.10.1 for the correction"}, "notes": ["VASP then ran HSE06 on three of the defect's structures and on the perfect cell, with the atoms held. Those are the states that were stable in r²SCAN or might become so, and the hybrid hasn't tested any other charge. The valence-band top is the perfect cell's highest level, moved by r²SCAN's step from its k-point to the true top, and the gap of 2.7 eV is HSE06's by our DFT code. These values leave out spin–orbit coupling, which hardly changes the ground state's gap.", "Only the nearest neighbours are listed, so longer bonds may be left out.", "In such a compound of Tl and V, HSE06's gap may be too wide as well as too narrow, and the levels' depths err with it.", "The remaining notes are on the crystal's structure and ground state.", "The gap in r²SCAN is typically 20 to 30% too narrow, by our tests."], "caution": "Some of these results are doubtful; see the notes after them.", "structure": {"cell": {"a": 4.945, "b": 8.846, "c": 16.95}, "sites": [["Tl", "4a", 0.2254, 0.0865, 0.4446], ["V", "4a", 0.2471, 0.1692, 0.1918], ["S", "4a", 0.2436, 0.3755, 0.9255], ["S", "4a", 0.2467, 0.7706, 0.1991], ["O", "4a", 0.0214, 0.1928, 0.2855], ["O", "4a", 0.026, 0.9156, 0.6116], ["O", "4a", 0.0463, 0.3327, 0.7383], ["O", "4a", 0.0533, 0.5866, 0.3601], ["O", "4a", 0.2079, 0.2327, 0.6151], ["O", "4a", 0.2138, 0.5176, 0.4889], ["O", "4a", 0.2437, 0.336, 0.163], ["O", "4a", 0.2409, 0.7821, 0.445], ["O", "4a", 0.2459, 0.0828, 0.7371]], "relaxed_in": "r²SCAN", "starting_structure": "a calculated one from the Materials Cloud three-dimensional crystals database, as copied in the data set Massive Atomic Diversity"}, "values": {"host_band_gap_eV": 2.72, "stable_charges": [1, 0], "further_charges_may_be_stable": true, "transition_levels": [{"charges": "+1/0", "above_valence_band_eV": 1.59, "below_conduction_band_eV": 1.13}]}, "ground_state": {"method": "r²SCAN", "program": "our DFT code", "energy_above_hull_meV_per_atom": 0, "magnetic_order": "none"}, "notes_on_the_results": {"notes": ["Charges from +1 to −1 were calculated, in a supercell of 104 atoms whose images lie 9.9 Å apart. There, at one mean-value k-point, away from Γ, VASP relaxed twelve defect structures with PBEsol, and then, with r²SCAN, the best at each charge that the defect held. A relaxation stops, often at its first step in the second functional, once it is predicted to gain under 4 meV more in the first or 8 meV in the second, and that gain is counted. One that runs out of steps may have up to 50 meV left. The size correction (after Kumagai and Oba) uses a static permittivity of 7.6 to 19.0 by axis. Of three sites it is on the one that is lowest at a charge of +1, by 0.26 and 0.48 eV in PBEsol. Its other charges were started only there, and on another site its levels may differ. Of the nine sites that O has, only three were calculated.", "As the Fermi level rises through the gap, the defect's charge goes from +1 to 0. (+1/0) lies 1.59 eV above the valence-band top and 1.13 eV below the conduction-band bottom. No negative state was found to be stable in the gap (but no starting structure put a second electron into the first one's distortion).", "Counting from the valence-band top, the study from r²SCAN's energies, in the same gap, has (+1/0) at 1.70 eV. That study's energy at a charge of 0 isn't plain r²SCAN's, whose self-interaction tends to spread a carrier. The trapped electron's energy is taken from its orbital, as calculated in the same structure without that carrier.", "At a charge of +1, it has 1 S at 2.01 Å, where O had 1 S at 1.44 Å, and lies 0.4 Å off the site. At a charge of 0, with one unpaired electron and 81% of the atoms' spin on one V, it has 1 S at 2.02 Å, where O had 1 S at 1.44 Å, and lies 0.4 Å off the site.", "At a charge of 0, HSE06 leaves a force of 1.2 eV/Å, net of any in the perfect cell, on an atom, so that state might gain up to some tenths of an eV by relaxing. With self-interaction taken out, the study in r²SCAN traps an electron 1.02 eV from the conduction-band bottom, at a charge of 0. Methods can differ by half an eV or more on such a carrier, even on one structure.", "At a charge of −1 the extra electrons spread widely from each of the search's usual starting structures that settled in PBEsol, whose conduction band lies too low. So three distorted starting structures were relaxed again at a k-point where that band lies 0.21 eV higher. The lowest structure that kept those electrons localised was relaxed in r²SCAN at the usual k-point, and kept them there too."], "on_the_method": {"known_error": "Twenty donors' levels were 0.13 eV from measured ones on average, but the eight deeper than 0.1 eV were 0.3 off and the worst 1.2."}}, "run_times": {"this_property": ["Our DFT code, r²SCAN single point (52 atoms, 12 k-points): 31 s on 4 vCPUs (AMD EPYC).", "Our DFT code, r²SCAN single point (52 atoms, 60 k-points): 28 s on 16 vCPUs (AMD EPYC).", "Our DFT code, HSE06 single point with band energies (52 atoms, 18 k-points, bands at 2 k-points): 5.9 min on 32 vCPUs (AMD EPYC).", "Our DFT code, r²SCAN single point with band energies (52 atoms, 30 k-points, bands at 4 k-points): 21 s on 16 vCPUs (AMD EPYC).", "Our DFT code, r²SCAN DFPT Γ-point phonons, permittivity and Born charges with their ground state (52 atoms, 24 k-points, further k-points of its own for the field's response): 8.4 min on 16 vCPUs (AMD EPYC).", "Our DFT code, r²SCAN DFPT Γ-point phonons with their ground state (52 atoms, 80 k-points): 15 min on 16 vCPUs (AMD EPYC).", "pydefect, finite-size charge corrections, 21 runs: 2 to 4 s each on 4 vCPUs, summing to 60 s.", "Its runs, timed or not, include those on the perfect crystal, and the semilocal search for the defect's structures."]}}